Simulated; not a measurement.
{"formula": "K2PbZrS4", "space_group": "P2/m", "property": "orbital make-up of the electronic states", "method": {"name": "r²SCAN+rVV10, with Löwdin's projections of the states", "program": "our DFT code", "known_error": "In our tests on 61 crystals, our DFT code and VASP agreed within 0.05 eV on a centre and 1 point on a share nine times in ten, but another choice of orbitals often changes a share by 10 to 60% of itself, and typically moves a centre by 0.1 eV, or by 0.3 for an early metal's d and 0.7 for a metal's p."}, "notes": ["Our DFT code projects the states on free atoms' orbitals, made orthogonal by Löwdin's method, and our own script averages over energy, so counts and shares are approximate.", "A shell's centre is the mean energy of the middle 80% of its filled states, over all its element's atoms, and its marks are the means around their 10% and 90% points. Its count includes its share of the bonds, so a formally empty shell has one too.", "Energies are from the valence-band top, and states are counted down to −17 eV. A shell may have gaps between its marks, so its centre is a mean and needn't be a level. Weight in a distant band can pull a mark far out, and the centre too.", "The shares of the highest filled and the lowest empty state are means over any states that are degenerate with them. Those within 0.3 eV can differ, since a flatter band nearby can outweigh that state.", "The rest of the states lies in shells that aren't named, such as most elements' outer s, or in no orbital, as between the atoms. Most metals' empty p shells aren't projected on, so their neighbours' counts and shares take in part of that weight.", "These states are calculated without spin–orbit coupling, which would split Pb 6p."], "caution": "The crystal's structure or ground state is in some doubt; see the notes after the results.", "values": {"filled_shells": {"K 3p": {"electrons_per_atom": 6.0, "centre_eV": -14.08, "lower_mark_eV": -14.6, "upper_mark_eV": -13.2}, "Pb 6s": {"electrons_per_atom": 1.9, "centre_eV": -6.87, "lower_mark_eV": -9.9, "upper_mark_eV": -0.9}, "Pb 6p": {"electrons_per_atom": 1.6, "centre_eV": null, "lower_mark_eV": null, "upper_mark_eV": -2.1}, "Zr 4d": {"electrons_per_atom": 2.5, "centre_eV": null, "lower_mark_eV": null, "upper_mark_eV": -1.6}, "S 3p": {"electrons_per_atom": 4.9, "centre_eV": -2.74, "lower_mark_eV": -4.3, "upper_mark_eV": -1.3}}, "shares_within_0.3_eV_of_the_valence_band_top_percent": {"S 3p": 72, "Pb 6s": 20, "Zr 4d": 4, "Pb 6p": 1, "the rest": 3}, "shares_within_0.3_eV_of_the_conduction_band_bottom_percent": {"Zr 4d": 78, "S 3p": 9, "the rest": 12}, "shares_of_the_highest_filled_state_percent": {"S 3p": 76, "Pb 6s": 22, "the rest": 3}, "shares_of_the_lowest_empty_state_percent": {"Zr 4d": 79, "S 3p": 5, "the rest": 16}}, "structure": {"cell": {"a": 7.171, "b": 3.955, "c": 7.509, "beta": 106.9}, "sites": [["K", "1a", 0, 0, 0], ["K", "1e", 0.5, 0.5, 0], ["Pb", "1f", 0, 0.5, 0.5], ["Zr", "1g", 0.5, 0, 0.5], ["S", "2m", 0.2724, 0, 0.7068], ["S", "2n", 0.2933, 0.5, 0.302]], "relaxed_in": "r²SCAN+rVV10", "starting_structure": "a calculated one from the Alexandria database"}, "ground_state": {"method": "r²SCAN+rVV10", "program": "our DFT code", "energy_above_hull_meV_per_atom": 7, "magnetic_order": "none"}, "notes_on_the_results": {"notes": ["Part of Pb 6p lies far down, among the s bands, which pull its lower mark down to −12.6 eV, and can pull its centre too, which comes out at −4.81 eV, so neither is given as a value.", "Part of Zr 4d lies far down, among the s bands, which pull its lower mark down to −10.1 eV, and can pull its centre too, which comes out at −3.75 eV, so neither is given as a value.", "The highest energy at which K 3p holds most of the states is −13.33 eV, with no empty range between that and the next filled states.", "The remaining notes are on the crystal's structure and ground state.", "Spin–orbit coupling narrows the gap in r²SCAN+rVV10 little, if at all. In our tests on such compounds of Pb, Bi or Po, that gap was typically 20 to 30% narrower than HSE06's, which may itself be too wide."]}, "run_times": {"this_property": ["Our DFT code, r²SCAN+rVV10 single point with density of states (8 atoms, 160 k-points, 896-point k-mesh for the density of states): 53 s on 16 vCPUs (Intel Xeon)."]}}